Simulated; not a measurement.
{"material": "amorphous P₂Si₂O₉ on Si", "family": "amorphous insulators on silicon, germanium and other cubic channels", "design": {"channel": "Si", "host": "P", "guest": "Si", "share": 0.5, "nitrogen": 0}, "what": "one periodic stack of amorphous P₂Si₂O₉ and Si(001), with two interfaces", "formula": "O106P20Si108", "method": "A stack is periodic, with two abrupt interfaces on Si(001), and has no native oxide, interlayer, hydrogen or fixed charge. The insulator has just enough extra anions to take the electrons of the faces' cut bonds. The insulator was melted and quenched between the faces by the learned potential PET-MAD, with every mass set to 25 u, under restraints that keep the channel whole, its back bonds free of anions, the anions apart and the film unpolarised. Then r²SCAN relaxed it for up to about eight steps at one k-point, with the channel's inner planes held, and lined up the two sides by the potentials at their atoms. The insulator's edges are medians over 6 cells of the glass alone, which PET-MAD quenched and r²SCAN relaxed. They are from PBE0 with 1/ε∞ of exact exchange, in one snapshot of PET-MAD's zero-point and 300 K vibrations. The channel's edges are HSE06's at r²SCAN's lattice, with the valence edge raised as spin–orbit coupling raises r²SCAN's. The code is our DFT code, but for the channel's lattice and spin–orbit shift and the glass's ε∞, which are VASP's.", "check_against_measurements": {"summary": "This method failed its check, against internal photoemission from one group on 12 channels and photoemission from seven groups on silicon. Between channels, a change in the insulator's conduction edge over the channel's valence edge was 0.68 eV off (root mean square), where 0.5 was allowed and predicting no change gives 0.70. A change of insulator was 0.69 eV off for electrons, against 0.64, and 0.87 for holes, against 0.92. Without silica, both were about twice as far off as predicting no change. Against internal photoemission, the conduction edges of insulators other than silica lay 0.5 eV too low on silicon, on average, and 0.5 eV too high on germanium. Barriers for holes were 0.7 eV too high on average, and Al₂O₃'s and HfO₂'s on silicon 0.9 to 2.3 eV too high. Nine of the alloy channels weren't compared, SiGe among them. The channel's gap, which the barrier for electrons subtracts, is unchecked, as are the density, the permittivity and the bonds.", "properties": {}}, "caveats": ["The potential feels no long-range field, and it sets where the ions near the interface end up, and so the interface's dipole. Melting eight pairs again in r²SCAN moved their mean barriers by up to 0.7 eV, and the standard errors leave that out.", "A stack has a gap if r²SCAN gives it over 0.3 eV at its one k-point. The others are averaged in, and the mean is unsound if they are the majority.", "By our own rule, a cell is partly crystallised if its cations' strongest Bragg peak is over half a perfect crystal's. Glassy ones have 0.15 to 0.4 of it, and some lie between.", "The hybrid's gaps of these glasses can miss those of real films by about 2 eV either way. Silica's is 9.9 eV against a measured 8.9 (Afanas'ev and Stesmans, 2000)."], "against_photoemission": "This very pair wasn't compared. In the check's Si₀.₆Hf₀.₄O₂ on Si, the insulator's conduction edge over the channel's valence edge is 0.28 eV above one group's measured value, and the barrier for holes is 1.22 eV above one group's measured value. In the check's SiO₂ on Si, the insulator's conduction edge over the channel's valence edge is 0.11 eV below the median of 3 series of measurements (whose values span 0.2 eV), and the barrier for holes is 1.13 eV above the median of 5 series of measurements (whose values span 0.5 eV). This design may miss by another amount.", "this_stack": {"electron_barrier_ev": 4.23, "hole_barrier_ev": 3.854, "r2scan_gap_at_one_k_point_ev": 0.415}, "mean_of_all_stacks": {"electron_barrier_ev": 2.805, "hole_barrier_ev": 5.279, "percent_with_a_gap": 60.0}, "partly_crystallised": false, "strongest_bragg_peak_of_the_cations": 0.223, "mean_atom_of_the_channel_faces": {"bonds_to_insulator_anions": 2.062, "bonds_to_insulator_cations": 0.0, "bonds_along_the_face": 0.0, "share_with_under_four_bonds": 0.062}, "largest_force_left_ev_angstrom": 0.45, "quench_ps": 13.8, "structure_from_learned_potential": {"lattice_angstrom": [[10.88, 0.0, 0.0], [0.0, 10.88, 0.0], [0.0, 0.0, 32.987]], "sites_fractional": [["Si", 0.9601, 0.9823, 0.418], ["Si", 0.2836, 0.2706, 0.409], ["Si", 0.9768, 0.4746, 0.4194], ["Si", 0.2733, 0.7915, 0.4138], ["Si", 0.4945, 0.9768, 0.4031], ["Si", 0.7551, 0.2769, 0.42], ["Si", 0.4222, 0.5047, 0.4306], ["Si", 0.7765, 0.7576, 0.4067], ["Si", 0.1199, 0.3714, 0.3745], ["Si", 0.381, 0.1247, 0.3682], ["Si", 0.1162, 0.8845, 0.3755], ["Si", 0.3619, 0.6286, 0.3754], ["Si", 0.6413, 0.362, 0.3673], ["Si", 0.8617, 0.1304, 0.3759], ["Si", 0.6293, 0.8594, 0.3663], ["Si", 0.8868, 0.613, 0.3704], ["Si", 0.9974, 0.2455, 0.3322], ["Si", 0.2454, 0.0005, 0.3307], ["Si", 0.0039, 0.7507, 0.3312], ["Si", 0.243, 0.4991, 0.3321], ["Si", 0.5026, 0.2519, 0.3285], ["Si", 0.7493, 0.0012, 0.3302], ["Si", 0.4947, 0.739, 0.3297], ["Si", 0.7515, 0.5022, 0.3294], ["Si", 0.125, 0.125, 0.2886], ["Si", 0.375, 0.375, 0.2886], ["Si", 0.125, 0.625, 0.2886], ["Si", 0.375, 0.875, 0.2886], ["Si", 0.625, 0.125, 0.2886], ["Si", 0.875, 0.375, 0.2886], ["Si", 0.625, 0.625, 0.2886], ["Si", 0.875, 0.875, 0.2886], ["Si", 0.0, 0.0, 0.2474], ["Si", 0.25, 0.25, 0.2474], ["Si", 0.0, 0.5, 0.2474], ["Si", 0.25, 0.75, 0.2474], ["Si", 0.5, 0.0, 0.2474], ["Si", 0.75, 0.25, 0.2474], ["Si", 0.5, 0.5, 0.2474], ["Si", 0.75, 0.75, 0.2474], ["Si", 0.125, 0.375, 0.2061], ["Si", 0.375, 0.125, 0.2061], ["Si", 0.125, 0.875, 0.2061], ["Si", 0.375, 0.625, 0.2061], ["Si", 0.625, 0.375, 0.2061], ["Si", 0.875, 0.125, 0.2061], ["Si", 0.625, 0.875, 0.2061], ["Si", 0.875, 0.625, 0.2061], ["Si", 0.0, 0.25, 0.1649], ["Si", 0.25, 0.0, 0.1649], ["Si", 0.0, 0.75, 0.1649], ["Si", 0.25, 0.5, 0.1649], ["Si", 0.5, 0.25, 0.1649], ["Si", 0.75, 0.0, 0.1649], ["Si", 0.5, 0.75, 0.1649], ["Si", 0.75, 0.5, 0.1649], ["Si", 0.125, 0.125, 0.1237], ["Si", 0.375, 0.375, 0.1237], ["Si", 0.125, 0.625, 0.1237], ["Si", 0.375, 0.875, 0.1237], ["Si", 0.625, 0.125, 0.1237], ["Si", 0.875, 0.375, 0.1237], ["Si", 0.625, 0.625, 0.1237], ["Si", 0.875, 0.875, 0.1237], ["Si", 0.997, 0.0027, 0.0823], ["Si", 0.2507, 0.2492, 0.0828], ["Si", 0.0011, 0.4977, 0.0827], ["Si", 0.2502, 0.7505, 0.0843], ["Si", 0.498, 0.0023, 0.0827], ["Si", 0.7485, 0.2513, 0.0816], ["Si", 0.5056, 0.494, 0.0793], ["Si", 0.7525, 0.7461, 0.0816], ["Si", 0.1309, 0.3773, 0.0413], ["Si", 0.3978, 0.1548, 0.0417], ["Si", 0.1211, 0.8736, 0.043], ["Si", 0.3812, 0.6322, 0.0435], ["Si", 0.6326, 0.3647, 0.0333], ["Si", 0.8739, 0.1295, 0.041], ["Si", 0.628, 0.8765, 0.0431], ["Si", 0.8778, 0.6188, 0.0397], ["Si", 0.9827, 0.276, 0.0018], ["Si", 0.2904, 0.9884, 0.0236], ["Si", 0.0332, 0.7141, 0.0019], ["Si", 0.2482, 0.5211, 0.0035], ["Si", 0.5906, 0.2309, 0.9745], ["Si", 0.7454, 0.0023, 0.0013], ["Si", 0.475, 0.7857, 0.0033], ["Si", 0.7751, 0.48, 0.9934], ["O", 0.7441, 0.9029, 0.8278], ["O", 0.9082, 0.5632, 0.7026], ["O", 0.3485, 0.3119, 0.69], ["O", 0.8517, 0.8931, 0.5192], ["O", 0.9642, 0.1235, 0.6125], ["O", 0.672, 0.0427, 0.5142], ["P", 0.9224, 0.8433, 0.6347], ["P", 0.4432, 0.0116, 0.621], ["Si", 0.872, 0.2154, 0.7873], ["O", 0.5616, 0.6134, 0.9], ["O", 0.0692, 0.2, 0.6838], ["O", 0.3492, 0.5498, 0.6736], ["O", 0.8539, 0.9565, 0.6544], ["Si", 0.6913, 0.3075, 0.6566], ["O", 0.0993, 0.3822, 0.8638], ["O", 0.369, 0.7663, 0.8898], ["O", 0.8679, 0.883, 0.7625], ["P", 0.3342, 0.8706, 0.8573], ["O", 0.6309, 0.0893, 0.983], ["P", 0.4193, 0.265, 0.6509], ["O", 0.3687, 0.9936, 0.8703], ["O", 0.5928, 0.8499, 0.8883], ["P", 0.059, 0.799, 0.8502], ["O", 0.3133, 0.9548, 0.5108], ["O", 0.2759, 0.6615, 0.7891], ["Si", 0.5769, 0.543, 0.7643], ["O", 0.1118, 0.5396, 0.6636], ["O", 0.1008, 0.4744, 0.7965], ["O", 0.4049, 0.342, 0.615], ["O", 0.5456, 0.2975, 0.84], ["O", 0.5764, 0.0209, 0.6272], ["O", 0.7698, 0.2592, 0.8619], ["O", 0.8601, 0.0796, 0.8065], ["O", 0.237, 0.3027, 0.9237], ["O", 0.4307, 0.0655, 0.5686], ["O", 0.7919, 0.6577, 0.8966], ["P", 0.2338, 0.6145, 0.656], ["O", 0.995, 0.2779, 0.8074], ["P", 0.0637, 0.0408, 0.5926], ["O", 0.4553, 0.2602, 0.9563], ["O", 0.3811, 0.1271, 0.646], ["O", 0.6739, 0.0683, 0.8876], ["Si", 0.6079, 0.6858, 0.5551], ["O", 0.0447, 0.5508, 0.4517], ["P", 0.3854, 0.7486, 0.7772], ["O", 0.4693, 0.6605, 0.5689], ["O", 0.4695, 0.3723, 0.5157], ["O", 0.7703, 0.1877, 0.6489], ["O", 0.2505, 0.7621, 0.4612], ["O", 0.3693, 0.824, 0.7415], ["O", 0.4605, 0.1258, 0.4961], ["P", 0.038, 0.1566, 0.7241], ["O", 0.3722, 0.9032, 0.4166], ["O", 0.3131, 0.2574, 0.8508], ["O", 0.9841, 0.0269, 0.4651], ["O", 0.5661, 0.5278, 0.4458], ["O", 0.2465, 0.4747, 0.7398], ["Si", 0.7336, 0.943, 0.5444], ["O", 0.0501, 0.6863, 0.8266], ["O", 0.3373, 0.4724, 0.9667], ["P", 0.6024, 0.6529, 0.4674], ["P", 0.7744, 0.5327, 0.6986], ["O", 0.8937, 0.5104, 0.6113], ["O", 0.1006, 0.1517, 0.8858], ["P", 0.419, 0.3599, 0.8475], ["O", 0.0339, 0.983, 0.9396], ["O", 0.0861, 0.8512, 0.506], ["P", 0.8647, 0.9358, 0.8029], ["O", 0.2932, 0.5021, 0.5457], ["O", 0.8635, 0.3746, 0.4307], ["Si", 0.1725, 0.5729, 0.7682], ["Si", 0.3601, 0.4474, 0.7112], ["O", 0.7279, 0.6881, 0.4486], ["Si", 0.7117, 0.9242, 0.8756], ["P", 0.3469, 0.4252, 0.5101], ["Si", 0.9351, 0.8688, 0.9329], ["O", 0.3847, 0.456, 0.8187], ["O", 0.7722, 0.0257, 0.5824], ["O", 0.5053, 0.7458, 0.4637], ["P", 0.2096, 0.2776, 0.4986], ["O", 0.4031, 0.3627, 0.4168], ["O", 0.1926, 0.73, 0.6775], ["Si", 0.3254, 0.6345, 0.5669], ["O", 0.0491, 0.2105, 0.9634], ["P", 0.3693, 0.0749, 0.5281], ["Si", 0.0434, 0.6524, 0.6925], ["Si", 0.826, 0.0744, 0.6245], ["Si", 0.3668, 0.3618, 0.9356], ["O", 0.1036, 0.0832, 0.754], ["Si", 0.0186, 0.1217, 0.9256], ["O", 0.6967, 0.5805, 0.7337], ["O", 0.3678, 0.9013, 0.6222], ["O", 0.8486, 0.775, 0.6054], ["O", 0.7535, 0.3909, 0.6939], ["O", 0.1956, 0.8566, 0.8465], ["O", 0.8724, 0.1481, 0.9164], ["O", 0.0807, 0.3024, 0.5063], ["O", 0.6781, 0.2258, 0.4599], ["O", 0.8947, 0.4668, 0.8353], ["O", 0.0215, 0.0402, 0.5467], ["O", 0.081, 0.6512, 0.7401], ["O", 0.1427, 0.6186, 0.9885], ["O", 0.5059, 0.6683, 0.777], ["O", 0.3683, 0.8918, 0.9966], ["O", 0.1903, 0.0771, 0.5975], ["P", 0.0136, 0.41, 0.8263], ["O", 0.8654, 0.867, 0.4232], ["O", 0.4063, 0.8249, 0.8183], ["O", 0.0333, 0.7985, 0.8952], ["O", 0.8354, 0.9004, 0.8983], ["O", 0.2595, 0.6283, 0.6107], ["O", 0.2619, 0.74, 0.5414], ["O", 0.5823, 0.0194, 0.4401], ["O", 0.8845, 0.3788, 0.9842], ["O", 0.751, 0.2963, 0.7916], ["O", 0.9807, 0.9106, 0.8312], ["O", 0.491, 0.4631, 0.7336], ["O", 0.6875, 0.4018, 0.6181], ["Si", 0.6872, 0.3701, 0.8322], ["O", 0.8278, 0.9266, 0.9706], ["O", 0.9075, 0.2021, 0.7386], ["P", 0.7621, 0.5268, 0.6153], ["O", 0.964, 0.7513, 0.9615], ["O", 0.7216, 0.5906, 0.6586], ["Si", 0.9823, 0.9539, 0.5086], ["O", 0.4274, 0.4085, 0.8932], ["O", 0.7059, 0.5158, 0.9504], ["O", 0.6381, 0.4858, 0.8033], ["O", 0.5552, 0.2655, 0.6691], ["O", 0.9683, 0.7694, 0.6719], ["O", 0.6901, 0.4516, 0.8767], ["Si", 0.1885, 0.2697, 0.8787], ["P", 0.6984, 0.5642, 0.9038], ["O", 0.2421, 0.2247, 0.4552], ["O", 0.6897, 0.6032, 0.585], ["O", 0.6409, 0.829, 0.5527], ["O", 0.5116, 0.7537, 0.9575], ["P", 0.7468, 0.1844, 0.8991], ["O", 0.3368, 0.5154, 0.4722], ["O", 0.6781, 0.2559, 0.9325], ["Si", 0.2301, 0.8261, 0.5042], ["Si", 0.5073, 0.7485, 0.9089], ["Si", 0.6024, 0.1084, 0.4782], ["O", 0.6357, 0.6177, 0.5116], ["O", 0.263, 0.1716, 0.528], ["O", 0.0387, 0.9055, 0.6121]]}, "structure_after_r2scan": {"lattice_angstrom": [[10.88, 0.0, 0.0], [0.0, 10.88, 0.0], [0.0, 0.0, 32.987]], "sites_fractional": [["Si", 0.9648, 0.9829, 0.4189], ["Si", 0.2837, 0.2806, 0.4089], ["Si", 0.9831, 0.4818, 0.4177], ["Si", 0.2705, 0.8017, 0.4159], ["Si", 0.4938, 0.9842, 0.4034], ["Si", 0.7605, 0.2864, 0.42], ["Si", 0.4227, 0.5151, 0.4298], ["Si", 0.7758, 0.7636, 0.4075], ["Si", 0.1204, 0.3752, 0.3737], ["Si", 0.3794, 0.1301, 0.3689], ["Si", 0.1156, 0.8871, 0.3748], ["Si", 0.3597, 0.637, 0.3753], ["Si", 0.6391, 0.3677, 0.368], ["Si", 0.8654, 0.1341, 0.3762], ["Si", 0.6284, 0.8648, 0.3676], ["Si", 0.8846, 0.6182, 0.3711], ["Si", 0.9998, 0.2477, 0.3318], ["Si", 0.247, 0.0027, 0.3307], ["Si", 0.003, 0.7517, 0.331], ["Si", 0.2447, 0.5017, 0.332], ["Si", 0.503, 0.2534, 0.329], ["Si", 0.751, 0.003, 0.3308], ["Si", 0.4965, 0.7429, 0.3302], ["Si", 0.7527, 0.5053, 0.3296], ["Si", 0.125, 0.125, 0.2886], ["Si", 0.375, 0.375, 0.2886], ["Si", 0.125, 0.625, 0.2886], ["Si", 0.375, 0.875, 0.2886], ["Si", 0.625, 0.125, 0.2886], ["Si", 0.875, 0.375, 0.2886], ["Si", 0.625, 0.625, 0.2886], ["Si", 0.875, 0.875, 0.2886], ["Si", 0.0, 0.0, 0.2474], ["Si", 0.25, 0.25, 0.2474], ["Si", 0.0, 0.5, 0.2474], ["Si", 0.25, 0.75, 0.2474], ["Si", 0.5, 0.0, 0.2474], ["Si", 0.75, 0.25, 0.2474], ["Si", 0.5, 0.5, 0.2474], ["Si", 0.75, 0.75, 0.2474], ["Si", 0.125, 0.375, 0.2061], ["Si", 0.375, 0.125, 0.2061], ["Si", 0.125, 0.875, 0.2061], ["Si", 0.375, 0.625, 0.2061], ["Si", 0.625, 0.375, 0.2061], ["Si", 0.875, 0.125, 0.2061], ["Si", 0.625, 0.875, 0.2061], ["Si", 0.875, 0.625, 0.2061], ["Si", 0.0, 0.25, 0.1649], ["Si", 0.25, 0.0, 0.1649], ["Si", 0.0, 0.75, 0.1649], ["Si", 0.25, 0.5, 0.1649], ["Si", 0.5, 0.25, 0.1649], ["Si", 0.75, 0.0, 0.1649], ["Si", 0.5, 0.75, 0.1649], ["Si", 0.75, 0.5, 0.1649], ["Si", 0.125, 0.125, 0.1237], ["Si", 0.375, 0.375, 0.1237], ["Si", 0.125, 0.625, 0.1237], ["Si", 0.375, 0.875, 0.1237], ["Si", 0.625, 0.125, 0.1237], ["Si", 0.875, 0.375, 0.1237], ["Si", 0.625, 0.625, 0.1237], ["Si", 0.875, 0.875, 0.1237], ["Si", 0.9978, 0.0012, 0.0823], ["Si", 0.2516, 0.248, 0.0832], ["Si", 0.0011, 0.4978, 0.0819], ["Si", 0.2514, 0.7506, 0.0837], ["Si", 0.4999, 0.0008, 0.0828], ["Si", 0.7494, 0.2501, 0.0813], ["Si", 0.5066, 0.4929, 0.0788], ["Si", 0.7536, 0.7453, 0.0812], ["Si", 0.1332, 0.3765, 0.041], ["Si", 0.3984, 0.1527, 0.042], ["Si", 0.1203, 0.8729, 0.0419], ["Si", 0.3844, 0.6335, 0.0426], ["Si", 0.6336, 0.3644, 0.033], ["Si", 0.8769, 0.1292, 0.0406], ["Si", 0.6309, 0.8771, 0.0423], ["Si", 0.8792, 0.6204, 0.038], ["Si", 0.9856, 0.2755, 0.0011], ["Si", 0.2873, 0.9896, 0.0224], ["Si", 0.0356, 0.715, 0.0001], ["Si", 0.2493, 0.5221, 0.0037], ["Si", 0.5949, 0.2313, 0.9744], ["Si", 0.7494, 0.0031, 0.0004], ["Si", 0.4765, 0.7898, 0.0023], ["Si", 0.7777, 0.477, 0.9936], ["O", 0.7516, 0.9121, 0.8249], ["O", 0.9135, 0.5944, 0.7042], ["O", 0.3457, 0.3582, 0.6913], ["O", 0.8569, 0.9068, 0.5215], ["O", 0.9523, 0.1553, 0.6116], ["O", 0.6712, 0.0492, 0.5134], ["P", 0.9236, 0.8736, 0.6358], ["P", 0.4408, 0.06, 0.6221], ["Si", 0.8813, 0.2281, 0.789], ["O", 0.5628, 0.6184, 0.9005], ["O", 0.0653, 0.1368, 0.6857], ["O", 0.3536, 0.593, 0.6753], ["O", 0.8474, 0.9827, 0.6547], ["Si", 0.6937, 0.3373, 0.6578], ["O", 0.1103, 0.3971, 0.8633], ["O", 0.3766, 0.7754, 0.8855], ["O", 0.87, 0.9186, 0.7583], ["P", 0.3426, 0.8904, 0.8575], ["O", 0.6358, 0.0888, 0.9811], ["P", 0.4178, 0.3152, 0.652], ["O", 0.3701, 0.0086, 0.8759], ["O", 0.5996, 0.8538, 0.8848], ["P", 0.0735, 0.8082, 0.8456], ["O", 0.3167, 0.9846, 0.5109], ["O", 0.2916, 0.6933, 0.7923], ["Si", 0.5849, 0.5703, 0.7656], ["O", 0.1178, 0.5761, 0.6659], ["O", 0.1073, 0.4904, 0.7952], ["O", 0.4052, 0.3958, 0.6169], ["O", 0.5484, 0.3112, 0.8377], ["O", 0.5738, 0.0717, 0.6284], ["O", 0.7712, 0.2698, 0.8615], ["O", 0.872, 0.094, 0.8109], ["O", 0.2426, 0.3045, 0.9229], ["O", 0.4297, 0.1015, 0.5691], ["O", 0.7919, 0.6664, 0.9005], ["P", 0.2373, 0.653, 0.6572], ["O", 0.0027, 0.2951, 0.8076], ["P", 0.0567, 0.076, 0.5932], ["O", 0.4588, 0.2596, 0.9566], ["O", 0.3774, 0.1782, 0.6451], ["O", 0.6799, 0.0741, 0.8851], ["Si", 0.6151, 0.6973, 0.5569], ["O", 0.0573, 0.5577, 0.4489], ["P", 0.4015, 0.7737, 0.7785], ["O", 0.485, 0.6641, 0.5771], ["O", 0.4648, 0.396, 0.516], ["O", 0.7649, 0.2122, 0.6511], ["O", 0.2405, 0.7895, 0.4638], ["O", 0.3929, 0.8352, 0.7396], ["O", 0.4653, 0.1516, 0.4961], ["P", 0.0411, 0.1341, 0.7289], ["O", 0.3704, 0.9123, 0.4169], ["O", 0.318, 0.2707, 0.849], ["O", 0.0004, 0.02, 0.466], ["O", 0.5659, 0.5381, 0.4456], ["O", 0.2465, 0.528, 0.7424], ["Si", 0.7359, 0.9566, 0.5453], ["O", 0.0826, 0.6991, 0.818], ["O", 0.3395, 0.4725, 0.967], ["P", 0.5996, 0.6642, 0.467], ["P", 0.7806, 0.5623, 0.6988], ["O", 0.9106, 0.5309, 0.6144], ["O", 0.1027, 0.1632, 0.8834], ["P", 0.4234, 0.3742, 0.848], ["O", 0.0393, 0.9837, 0.9334], ["O", 0.0988, 0.8676, 0.5192], ["P", 0.8702, 0.9532, 0.8008], ["O", 0.2937, 0.5323, 0.5449], ["O", 0.8684, 0.3835, 0.4309], ["Si", 0.166, 0.6195, 0.7756], ["Si", 0.3566, 0.4934, 0.7141], ["O", 0.7285, 0.6959, 0.45], ["Si", 0.7178, 0.9305, 0.873], ["P", 0.3431, 0.45, 0.5098], ["Si", 0.9355, 0.8736, 0.9314], ["O", 0.3903, 0.4778, 0.8221], ["O", 0.7661, 0.045, 0.5829], ["O", 0.5045, 0.758, 0.4602], ["P", 0.2046, 0.3028, 0.4985], ["O", 0.4039, 0.3722, 0.4163], ["O", 0.1943, 0.7697, 0.6774], ["Si", 0.3396, 0.6551, 0.5696], ["O", 0.052, 0.2074, 0.9627], ["P", 0.3712, 0.1055, 0.5281], ["Si", 0.0484, 0.6885, 0.6947], ["Si", 0.8169, 0.1, 0.6249], ["Si", 0.3716, 0.3624, 0.9362], ["O", 0.1064, 0.0805, 0.7631], ["Si", 0.023, 0.1259, 0.9231], ["O", 0.7002, 0.611, 0.7332], ["O", 0.3667, 0.9493, 0.6255], ["O", 0.8564, 0.8003, 0.606], ["O", 0.7597, 0.4202, 0.6947], ["O", 0.2029, 0.8768, 0.8457], ["O", 0.8764, 0.1536, 0.9145], ["O", 0.075, 0.3213, 0.5066], ["O", 0.6853, 0.2342, 0.4599], ["O", 0.9067, 0.4866, 0.8365], ["O", 0.0144, 0.0679, 0.5471], ["O", 0.0829, 0.693, 0.7422], ["O", 0.1442, 0.6179, 0.9872], ["O", 0.5228, 0.6951, 0.7838], ["O", 0.3673, 0.8924, 0.9963], ["O", 0.1816, 0.1184, 0.5973], ["P", 0.0234, 0.4275, 0.8263], ["O", 0.865, 0.8726, 0.4241], ["O", 0.4145, 0.867, 0.8166], ["O", 0.0349, 0.7877, 0.8881], ["O", 0.8421, 0.9044, 0.8951], ["O", 0.2613, 0.661, 0.6112], ["O", 0.3055, 0.7689, 0.5415], ["O", 0.5784, 0.0319, 0.4405], ["O", 0.887, 0.3767, 0.9826], ["O", 0.7597, 0.3089, 0.7917], ["O", 0.9874, 0.9094, 0.8258], ["O", 0.4906, 0.5015, 0.7352], ["O", 0.7006, 0.4262, 0.6181], ["Si", 0.6896, 0.3818, 0.8313], ["O", 0.8322, 0.9308, 0.9681], ["O", 0.9184, 0.202, 0.7409], ["P", 0.779, 0.5486, 0.6154], ["O", 0.9758, 0.7565, 0.9581], ["O", 0.7313, 0.6169, 0.6575], ["Si", 0.99, 0.9649, 0.5124], ["O", 0.4358, 0.4103, 0.8946], ["O", 0.7053, 0.5136, 0.9506], ["O", 0.6482, 0.4993, 0.8017], ["O", 0.5536, 0.3104, 0.67], ["O", 0.9691, 0.802, 0.6734], ["O", 0.6957, 0.4635, 0.8755], ["Si", 0.1938, 0.2795, 0.8775], ["P", 0.6999, 0.57, 0.9052], ["O", 0.2389, 0.2459, 0.4557], ["O", 0.7166, 0.62, 0.5814], ["O", 0.6438, 0.8416, 0.5539], ["O", 0.5138, 0.7681, 0.9554], ["P", 0.7504, 0.1911, 0.898], ["O", 0.335, 0.5342, 0.4704], ["O", 0.6802, 0.2587, 0.9317], ["Si", 0.2408, 0.8507, 0.508], ["Si", 0.5124, 0.7563, 0.9071], ["Si", 0.6043, 0.1207, 0.4781], ["O", 0.6235, 0.6327, 0.512], ["O", 0.2644, 0.1997, 0.5277], ["O", 0.0375, 0.9415, 0.6139]]}, "definitions": "The barrier for holes is the channel's valence edge less the insulator's, and that for electrons is the insulator's conduction edge less the channel's. By our own rule, the glass's valence edge passes over one filled level for every 20 anions, which in oxides usually puts it 0.2 to 0.7 eV under the highest, and with nitrogen can put it further. Its conduction edge passes over up to as many empty levels that are spread over fewer than ten atoms.", "run_times": ["r²SCAN and HSE06 on the channel's crystal in our DFT code (8 atoms): 26 s on 16 vCPUs (Intel Xeon).", "melt, quench and vibrations of the glass with PET-MAD, 6 runs (117 atoms): 1,514 to 3,008 s each on 4 vCPUs (AMD EPYC, Intel Xeon).", "r²SCAN relaxation of the glass in our DFT code, 6 runs (117 atoms): 183 to 1,057 s each on 16 vCPUs (AMD EPYC).", "levels of the glass in our DFT code, once with HSE06 and twice with dielectric-dependent PBE0, 6 runs (117 atoms): 254 to 480 s each on 16 vCPUs (AMD EPYC).", "melt and quench of the insulator on the channel with PET-MAD, 10 runs (234 atoms): 534 to 1,705 s each on 16 vCPUs (AMD EPYC, Intel Xeon).", "r²SCAN relaxation of the stack in our DFT code, 10 runs (234 atoms): 142 to 452 s each on 16 vCPUs (AMD EPYC, Intel Xeon)."]}